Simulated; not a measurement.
{"formula": "MgGeO3", "space_group": "Cmcm", "property": "point defect", "of": {"defect": "Cr on Mg's site"}, "method": {"name": "r²SCAN supercell at one k-point, searched from several starting structures in PBEsol, relaxed in VASP, given its energies by single points in our DFT code, corrected for its size, and set against HSE06's band edges", "program": "VASP 6.6.1 for the supercells' structures, with our DFT code for their energies, our DFT code for the band edges and the permittivity, and pydefect 0.10.1 for the correction", "known_error": "Twenty-nine levels of Ti to Cu, nearly all in tetrahedral semiconductors, were 0.2 eV from measured ones on average, but both in gaps of over 3.5 eV were 0.8 too high; formation energies were 0.5 eV off for Schottky and Frenkel pairs, nearly all in halides, and a like calculation of neutral oxygen vacancies was 0.8 eV off. All those tests but the oxygen vacancies' had VASP's energies for the supercells, and not our DFT code's. The cells weren't relaxed again in our DFT code, which would usually change the energies only slightly. A capture's relaxation and emission peak are more sensitive to that."}, "notes": ["Charges from +4 to 0 were calculated, in a supercell of 120 atoms whose images lie 10.9 Å apart. There, at one mean-value k-point, away from Γ, VASP relaxed 36 defect structures with PBEsol, and then, with r²SCAN, the best at each charge that the defect held. A relaxation stops, often at its first step in the second functional, once it is predicted to gain under 4 meV more in the first or 8 meV in the second, and that gain is counted. One that runs out of steps may have up to 50 meV left. The size correction (after Kumagai and Oba) uses a static permittivity of 11 to 36 by axis.", "The remaining notes are on the crystal's structure and ground state.", "The gap in r²SCAN is typically 20 to 30% too narrow, by our tests."], "caution": "Some of these results are doubtful; see the notes after them.", "values": {"host_band_gap_eV": 4.73, "stable_charges": [3, 2, 1, 0], "further_charges_may_be_stable": true, "transition_levels": [{"charges": "+3/+2", "above_valence_band_eV": 0.5, "below_conduction_band_eV": 4.23}, {"charges": "+2/+1", "above_valence_band_eV": 1.0, "below_conduction_band_eV": 3.73}, {"charges": "+1/0", "above_valence_band_eV": 3.96, "below_conduction_band_eV": 0.77}], "formation_energy_with_fermi_level_at_valence_band_top_eV": {"+4": -4.02, "+3": -4.03, "+2": -3.52, "+1": -2.52, "0": 1.44}, "formation_energy_with_fermi_level_in_mid_gap_eV": -0.15, "growth_for_these_energies": {"favours_the_defect": "most", "chemical_potentials_from_elements_at_0_K_eV": {"Cr": -2.01, "Mg": -3.53}, "in_equilibrium_with": ["the phases into which the crystal would decompose, in its place", "elemental Ge", "solid GeO₂ from the Materials Project", "solid Mg₂GeO₄ from the Materials Project", "solid MgCr₂O₄ from the Materials Project"]}, "unpaired_electrons": {"+3": 1, "+2": 2, "+1": 3, "0": 4}, "capture_of_a_carrier": {"charge_before": 2, "captures": "electron", "zero_phonon_line_eV": 3.73, "relaxation_energy_eV": 1.7, "mean_phonon_energy_meV": 54, "huang_rhys_factor": 31.8, "classical_barrier_to_nonradiative_capture_eV": 0.6, "emission_peak_if_radiative_eV": 2.03, "emission_width_at_300_K_eV": 0.81}}, "structure": {"cell": {"a": 2.809, "b": 9.342, "c": 6.931}, "sites": [["Mg", "4c", 0, 0.26, 0.25], ["Ge", "4a", 0, 0, 0], ["O", "4c", 0, 0.9169, 0.25], ["O", "8f", 0, 0.3691, 0.5599]], "relaxed_in": "r²SCAN", "starting_structure": "a calculated one from the Materials Project"}, "ground_state": {"method": "r²SCAN", "program": "our DFT code", "energy_above_hull_meV_per_atom": 140, "magnetic_order": "none"}, "notes_on_the_results": {"notes": ["Aligned by the mean electrostatic potential, HSE06's valence-band top lies 0.85 eV below r²SCAN's, and its conduction-band bottom 0.23 eV above r²SCAN's, whose gap is 3.65 eV with the supercell's settings. Unless it is said below, a deep level stays put while those edges move, so its depth changes by that edge's shift.", "The formation energies and levels are from single points in our DFT code with r²SCAN, at the same k-point, on the structures that VASP relaxed: the perfect cell's and the defect's at charges of +4, +3, +2, +1 and 0. The elements' energies are our DFT code's too, as the chemical potentials are. The structures, the spins, the orbitals that decide which states count and the relaxation that follows a capture are VASP's. So are r²SCAN's own gap and band edges above, and the energy by which the perfect crystal traps a carrier, which therefore compares only roughly with the energies here.", "At a charge of +3, with one unpaired electron and 71% of the atoms' spin on one Cr, it has 8 O at 1.91 to 2.29 Å, where Mg had 8 O at 2.03 to 2.38 Å. At a charge of +2, with two unpaired electrons and 84% of the atoms' spin on one Cr, it has 7 O at 1.84 to 2.46 Å, where Mg had 8 O at 2.03 to 2.38 Å (of which 1 O is now 2.48 Å away). At a charge of +1, with three unpaired electrons and 95% of the atoms' spin on one Cr, it has 5 O at 1.94 to 2.07 Å, where Mg had 8 O at 2.03 to 2.38 Å (of which 3 O are now 2.59 to 2.76 Å away), and lies 0.4 Å off the site. At a charge of 0, with four unpaired electrons and 95% of the atoms' spin on one Cr, it has 7 O at 2.02 to 2.46 Å, where Mg had 8 O at 2.03 to 2.38 Å (of which 1 O is now 2.63 Å away).", "These energies put the crystal 132 meV per atom above its competing phases of other formulas, so it is taken as level with them, which narrows the chemical potentials' range or fixes them.", "At a charge of +2 the defect can capture an electron from the conduction-band bottom, which frees 3.73 eV. The atoms then move, by 4.1 amu^½ Å in mass-weighted distance, and give 1.70 eV to phonons, so the emission peaks at 2.03 eV. Of that relaxation, 0.39 eV is the correction for the cell's size, mostly for the ions' polarisation beyond it. The motion and its forces are only those within the cell. By the forces that set off that motion, the phonons' mean energy is 54 meV, and so the Huang–Rhys factor is 32. That makes the band 0.71 eV wide at half its height in the cold, and 0.81 eV at 300 K. The two states' parabolas cross 0.60 eV up, which is the classical barrier to capture without light. Any error in HSE06's gap passes into these energies. Stiff modes rule the phonons' mean energy, so the Huang–Rhys factor is a lower bound. This isn't the light of a transition within Cr's own d or f shells, which wasn't calculated. In our tests in GaN, this method's emission peaks were 0.15 to 0.9 eV too low.", "At a charge of +2 and 0 at least one starting structure didn't settle, or rearranged the whole cell, and is left out. Where Cr has a partly filled d or f shell, its levels are less sure, since r²SCAN misplaces such a shell. At a charge of +4 a state with two unpaired electrons lay lowest in PBEsol, but had some of its charge in a band. So the one that was kept, with no unpaired electrons, may be an excited state, and that charge more stable than it seems. No run was made at a negative charge, since the search stops where PBEsol shows no level of the defect's own for more electrons, so such a state isn't ruled out.", "O₂ is taken as no richer than at 1000 K and 1 bar, and all else is at 0 K. With the Fermi level less than 2.52 eV above the valence-band top its energy is below zero, so it would form until it had pushed the Fermi level back. No growth is in equilibrium with so unstable a crystal. Its own atoms' chemical potentials are on average 0.13 eV higher than those that are used, and one element's may be many times that, which would shift the formation energies, but not the levels.", "At a charge of +4, where it isn't stable, the last carriers may be the band's own, which only so small a cell holds near the defect. The size correction reaches 1.8 eV, so the energy at a charge of +4 is less sure. The level (+3/+2) lies inside r²SCAN's own valence band, and would leave the gap if it moved with that edge to HSE06's. By this method, the last hole at a charge of +3 and +2 is bound hardly more deeply, if at all, than one that traps itself in the perfect crystal, which gains 0.98 eV with its self-interaction avoided. So it may belong or pass to the host, and those charges may not be stable. Only the nearest neighbours are listed, so longer bonds may be left out. HSE06 often makes so wide a gap too narrow, by a few tenths of an eV or, in the widest, by over 2 eV, so levels may lie further from one edge or both than is given, and one just inside the true gap may be missed. The edges' error also passes into the formation energies of charged states, and of those with a shallow or localised carrier.", "The remaining notes are on the crystal's structure and ground state.", "The crystal lies 140 meV per atom above another structure of this formula, a measured one (COD 9000963) in space group C2/c."]}, "run_times": {"this_property": ["Our DFT code, r²SCAN single point, 7 runs: from 8 s (10 atoms, 120 k-points) to 69 s (120 atoms, 1 k-point, spin-polarised, charged cell) on 4 vCPUs, summing to 4.9 min.", "Our DFT code, HSE06 single point with band energies (10 atoms, 81 k-points, bands at 4 k-points): 24 s on 16 vCPUs (AMD EPYC).", "Our DFT code, r²SCAN single point with band energies (10 atoms, 300 k-points, bands at 4 k-points): 18 s on 4 vCPUs (AMD EPYC).", "Our DFT code, r²SCAN DFPT Γ-point phonons, permittivity and Born charges with their ground state (10 atoms, 120 k-points, further k-points of its own for the field's response): 12 s on 16 vCPUs (AMD EPYC).", "pydefect, finite-size charge corrections, 28 runs: 2 to 4 s each on 4 vCPUs (AMD EPYC), summing to 79 s.", "Its runs, timed or not, include those on the perfect crystal, and any on an element, but not those behind its hull of competing phases."]}}